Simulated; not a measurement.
{"formula": "Zr4In2CN", "space_group": "P-3m1", "property": "relaxed structure and formation energy", "method": {"name": "r²SCAN", "program": "dft", "known_error": "On alloys and other crystals with few anions or none in our tests, it missed measured formation enthalpies by 0.05 eV per atom and volumes by 1.5% on average. Its competing phases and elements may have used any of our builds. Put on one zero, their energies agreed within 0.13 meV per atom in nine of ten, but about one magnetic run in fifty ended in another state."}, "notes": ["A learned potential took the relaxation's first steps, and DFT finished it. No distortion of lower symmetry was looked for, except any that an order of spins or orbitals brings, so the crystal may be unstable against one.", "The hull is built from a list of measured and predicted phases of these elements, in the same method. Most of those were relaxed by a learned potential and then loosely by DFT, which in a few left the potential's cell as it was.", "In our tests the cohesive energies of 22 transition metals missed by 0.4 eV per atom on average, and a compound carries its elements' errors in proportion.", "The states at the Fermi level are averaged over about 0.1 eV.", "A label such as Zr1 counts that element's sites, in the structure's order.", "Our list of phases has no other structure of this formula, so none was compared."], "values": {"formation_energy_eV_per_atom": -1.029, "energy_above_hull_meV_per_atom": 0, "cohesive_energy_eV_per_atom": 6.02, "band_gap_eV": 0.0, "states_at_fermi_level_per_eV_per_atom": 0.34, "unenhanced_sommerfeld_coefficient_mJ_per_K2_per_mol_of_atoms": 0.81, "density_g_per_cm3": 7.17, "volume_Å3_per_atom": 17.96, "magnetic_order": "none", "dimensions_of_bonding": 3, "is_polar": false, "nearest_neighbours_Å": {"Zr–N": 2.28, "Zr–C": 2.3, "Zr–In": 3.13}, "neighbours": {"Zr1": "3 C at 2.30 Å, 9 Zr (3 at 3.14 and 6 at 3.34 Å) and 3 In at 3.16 Å", "Zr2": "3 N at 2.28 Å, 9 Zr (3 at 3.09 and 6 at 3.34 Å) and 3 In at 3.13 Å", "In": "6 Zr (3 at 3.13 and 3 at 3.16 Å) and 6 In at 3.34 Å [anticuboctahedron]", "C": "6 Zr at 2.30 Å [CZr₆ octahedron, angles 86 to 94°]", "N": "6 Zr at 2.28 Å [NZr₆ octahedron, angles 85 to 95°]"}, "lowest_mixture_of_other_formulas": [{"formula": "Zr2InC", "space_group": "P6_3/mmc", "share_of_atoms": 0.5, "formation_energy_eV_per_atom": -0.832, "structure_is_from": "the Materials Project"}, {"formula": "Zr2InN", "space_group": "P6_3/mmc", "share_of_atoms": 0.5, "formation_energy_eV_per_atom": -1.223, "structure_is_from": "the Materials Project"}], "energy_above_that_mixture_meV_per_atom": -1}, "structure": {"cell": {"a": 3.344, "c": 14.838}, "sites": [["Zr", "2d", "1/3", "2/3", 0.0836], ["Zr", "2d", "1/3", "2/3", 0.4188], ["In", "2d", "1/3", "2/3", 0.7476], ["C", "1a", 0, 0, 0], ["N", "1b", 0, 0, 0.5]], "relaxed_in": "r²SCAN", "before_relaxation": {"source": "a calculated one from the Open Quantum Materials Database", "space_group": "P-3m1", "cell": {"a": 3.348, "c": 14.925}, "sites": [["Zr", "2d", "1/3", "2/3", 0.0834], ["Zr", "2d", "1/3", "2/3", 0.4178], ["In", "2d", "1/3", "2/3", 0.7484], ["C", "1a", 0, 0, 0], ["N", "1b", 0, 0, 0.5]]}}, "notes_on_the_results": {"notes": ["Through its 3 C, Zr1 shares edges with 3 Zr, and corners with 9 Zr (Zr–C–Zr 94 to 180°). Through its 3 N, Zr2 shares edges with 3 Zr, and corners with 9 Zr (Zr–N–Zr 95 to 180°). That count leaves out In.", "The formation energy is relative to ω-Zr (lower in r²SCAN than its usual form), tetragonal In, graphite and N₂ molecules.", "No lower state came from starting with parallel spins."]}, "run_times": {"relaxation_and_ground_state": ["The learned potential PET-MAD, first guess at the structure, which DFT may not use (8 atoms): 10 s on 4 vCPUs (AMD EPYC).", "r²SCAN single point, 5 runs (8 atoms): from 8 s (324 k-points, light settings) to 18 s (900 k-points) on 4 vCPUs (AMD EPYC), summing to 63 s.", "r²SCAN relaxation (8 atoms, 288 k-points, 5 steps): 15 s on 4 vCPUs (AMD EPYC).", "r²SCAN relaxation (8 atoms, 900 k-points, 4 steps): 11 s on 16 vCPUs (AMD EPYC).", "r²SCAN single point with band energies (8 atoms, 432 k-points, bands at 182 k-points): 7 s on 16 vCPUs (AMD EPYC).", "Together these used 11 vCPU-minutes."]}}